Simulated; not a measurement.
{"formula": "Sc2Fe6Ge3", "space_group": "P-62m", "property": "electric field gradients and quadrupole couplings", "method": {"name": "r²SCAN", "program": "dft", "known_error": "In our tests on 74 crystals, none a known magnet or with a U, 83 quadrupole couplings lay typically 10% from the measured ones, but small ones can be far off, and in four salts with nearly degenerate d orbitals Fe's Mössbauer splittings were mostly 1.6 to 3 times too large."}, "notes": ["The gradients are for atoms at rest. Vzz is the tensor's principal value of largest size. A coupling is the size of eQVzz/h, for the isotope's tabulated quadrupole moment Q (Stone, IAEA, INDC(NDS)-0833, 2021). A site's number counts its element's sites in the structure's order.", "The remaining notes are on the crystal's structure and ground state.", "r²SCAN puts the magnetic metals Cr, Fe and Co too low in energy beside many of their compounds, so one that has been made can seem unstable, most of all where that element is among its competing phases.", "r²SCAN can give a metal moments that are too large, or that the real one lacks, and can choose the wrong order."], "caution": "Some of these results are doubtful; see the notes after them.", "structure": {"cell": {"a": 6.925, "c": 3.96}, "sites": [["Sc", "2c", "1/3", "2/3", 0], ["Fe", "3f", 0.196, 0, 0], ["Fe", "3g", 0.7598, 0, 0.5], ["Ge", "3g", 0.4104, 0, 0.5]], "relaxed_in": "r²SCAN", "starting_structure": "a calculated one from the Alexandria database"}, "values": {"sites": {"Sc": {"Vzz_1e21_V_per_m2": 1.04, "asymmetry": 0.53, "Vzz_axis": "along c", "isotope": "45Sc", "quadrupole_coupling_size_MHz": 5.54, "highest_NQR_line_MHz": 1.15}, "Fe1": {"Vzz_1e21_V_per_m2": -2.82, "asymmetry": 0.43}, "Fe2": {"Vzz_1e21_V_per_m2": 3.01, "asymmetry": 0.36}, "Ge": {"Vzz_1e21_V_per_m2": 5.43, "asymmetry": 0.33, "isotope": "73Ge", "quadrupole_coupling_size_MHz": 25.7, "highest_NQR_line_MHz": 4.25}}}, "ground_state": {"method": "r²SCAN", "program": "dft", "energy_above_hull_meV_per_atom": 120, "magnetic_order": "antiferromagnetic"}, "notes_on_the_results": {"notes": ["At Fe1, Fe2 and Ge, a coarser mesh of k-points may change the gradient by up to a quarter, or by 0.04 × 10²¹ V/m² where it is small.", "The gradients are those of the magnetic state, whose order, uneven filling of the orbitals or slight distortion can give a site a gradient or an asymmetry that the structure's symmetry forbids. Where it makes a site's atoms differ, the largest is given. Vzz runs from −2.82 to −2.33 at Fe1, from +1.88 to +3.01 at Fe2 and from +4.22 to +5.43 at Ge. An NQR line leaves out the hyperfine field of that order, which would split it.", "The remaining notes are on the crystal's structure and ground state.", "In its magnetic order, a distortion strains the crystal by up to 0.5% and shifts atoms by up to 0.05 Å, which is averaged out in the structure that is given."]}, "run_times": {"this_property": ["r²SCAN single point with electric field gradients, 2 runs (22 atoms, spin-polarised): 1.9 min (560 k-points) and 2.6 min (270 k-points) on 16 vCPUs."]}}